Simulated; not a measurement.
{"formula": "Sr4Se3S", "space_group": "R-3m", "property": "point defect", "of": {"defect": "interstitial Se"}, "method": {"name": "r²SCAN+rVV10 supercell at one k-point, searched from several starting structures in PBEsol, corrected for its size, and set against HSE06's band edges", "program": "VASP 6.6.1, with our DFT code for the band edges and the permittivity, and pydefect 0.10.1 for the correction"}, "notes": ["Charges from +2 to −2 were calculated, in a supercell of 56 atoms whose images lie 11.6 Å apart. There, at one mean-value k-point, away from Γ, VASP relaxed 22 defect structures with PBEsol, and then, with r²SCAN+rVV10, the best at each charge that the defect held. A relaxation stops, often at its first step in the second functional, once it is predicted to gain under 4 meV more in the first or 8 meV in the second, and that gain is counted. One that runs out of steps may have up to 50 meV left. The size correction (after Kumagai and Oba) uses a static permittivity of 10.2.", "The remaining notes are on the crystal's structure and ground state.", "The gap in r²SCAN+rVV10 is typically 20 to 30% too narrow, by our tests."], "caution": "Some of these results are doubtful; see the notes after them.", "values": {"host_band_gap_eV": 3.09, "stable_charges": [2, 0, -2], "further_charges_may_be_stable": true, "transition_levels": [{"charges": "+2/0", "above_valence_band_eV": 0.27, "below_conduction_band_eV": 2.82}, {"charges": "0/-2", "above_valence_band_eV": 2.94, "below_conduction_band_eV": 0.15}], "formation_energy_with_fermi_level_at_valence_band_top_eV": {"+2": 1.27, "+1": 1.6, "0": 1.81, "-2": 7.7}, "formation_energy_with_fermi_level_in_mid_gap_eV": 1.81, "growth_for_these_energies": {"favours_the_defect": "most", "chemical_potentials_from_elements_at_0_K_eV": {"Se": 0.0}, "in_equilibrium_with": ["elemental Se"]}, "opposite_growth": {"chemical_potentials_from_elements_at_0_K_eV": {"Se": -4.78}, "in_equilibrium_with": ["elemental Sr", "solid SrSe from the Materials Project"], "adds_to_formation_energy_eV": 4.78}}, "structure": {"cell": {"a": 4.373, "c": 42.869}, "sites": [["Sr", "6c", 0, 0, 0.127], ["Sr", "6c", 0, 0, 0.3757], ["Se", "3a", 0, 0, 0], ["Se", "6c", 0, 0, 0.2486], ["S", "3b", 0, 0, 0.5]], "relaxed_in": "r²SCAN+rVV10", "starting_structure": "a calculated one from the Materials Project"}, "ground_state": {"method": "r²SCAN+rVV10", "program": "our DFT code", "energy_above_hull_meV_per_atom": 4, "magnetic_order": "none"}, "notes_on_the_results": {"notes": ["Aligned by the mean electrostatic potential, HSE06's valence-band top lies 0.33 eV below r²SCAN+rVV10's, and its conduction-band bottom 0.19 eV above r²SCAN+rVV10's, whose gap is 2.57 eV with the supercell's settings. Unless it is said below, a deep level stays put while those edges move, so its depth changes by that edge's shift.", "The level (+2/0) takes more than one electron at once, but there the charge +1 lies 0.06 eV higher, so near that a negative U isn't shown. The level (0/−2) takes more than one electron at once (negative U), and there the charge −1 lies 0.26 eV higher with its hole self-trapped (and its self-interaction taken out).", "At a charge of −2, it has 4 Sr at 2.75 to 2.78 Å, 1 Se at 3.15 Å and 3 S at 3.17 Å. At a charge of 0, it has 1 S at 2.23 Å, and one S atom has moved 1.1 Å away from it. At a charge of +2, it has 3 Se at 2.55 to 2.59 Å and 1 Sr at 2.80 Å, and one Sr atom has moved 0.8 Å away from it.", "These energies put the crystal 4 meV per atom above its competing phases of other formulas, which is within the functional's error, so it is taken as level with them, which narrows the chemical potentials' range or fixes them.", "The following capture's numbers are only for information, and aren't settled, since one of its two states is never stable. At a charge of −1 the defect can capture an electron from the conduction-band bottom, which frees 0.42 eV. The atoms then move, by 8.6 amu^½ Å in mass-weighted distance, and give 0.68 eV to phonons, which is more than that, so it gives off no light. Of that relaxation, 0.14 eV is the correction for the cell's size, mostly for the ions' polarisation beyond it. The motion and its forces are only those within the cell. By the forces that set off that motion, the phonons' mean energy is 25 meV, and so the Huang–Rhys factor is 27. The two states' parabolas cross 0.03 eV up, which is the classical barrier to capture without light. Any error in HSE06's gap passes into these energies. This capture is at the level (−1/−2), 2.68 eV above the valence-band top and 0.42 eV below the conduction-band bottom. That isn't among the levels above, since the state at a charge of −1 misses being stable by 0.26 eV where it comes nearest. In that state the hole traps itself. 42% of its orbital is on one Se, with 30% on one S nearby. The Se's 4 bonds to Sr, of 2.75 to 2.78 Å, lengthen by between 0.00 and 0.36 Å. The Se moves 0.68 Å relative to those neighbours.", "That near the valence-band top, and at so high a charge, (+2/0) may not lie in the gap at all, given the error of the correction for the cell's size. That near the conduction-band bottom, and at so high a charge, (0/−2) may not lie in the gap at all, given the error of the correction for the cell's size.", "With the Fermi level at the valence-band top, the formation energy is 5.02 eV at a charge of −1. By these runs that charge is never stable.", "The level (+2/0) lies inside r²SCAN's own valence band, and would leave the gap if it moved with that edge to HSE06's. The level (0/−2) lies inside r²SCAN's own conduction band, and would leave the gap if it moved with that edge to HSE06's. Only its likeliest places were calculated, so a lower one may have been missed. Only the nearest neighbours are listed, so longer bonds may be left out. HSE06 often makes so wide a gap too narrow, by a few tenths of an eV or, in the widest, by over 2 eV, so levels may lie further from one edge or both than is given, and one just inside the true gap may be missed. The edges' error also passes into the formation energies of charged states, and of those with a shallow or localised carrier."], "on_the_method": {"known_error": "This sort of defect wasn't checked systematically, but donors' levels deeper than 0.1 eV were 0.4 eV from measured ones on average, and anion vacancies' 0.6 eV; formation energies were 0.5 eV off for Schottky and Frenkel pairs, nearly all in halides, and a like calculation of neutral oxygen vacancies was 0.8 eV off."}}, "run_times": {"this_property": ["Our DFT code, r²SCAN single point, 2 runs (8 atoms): 5 s (49 k-points) and 12 s (196 k-points) on 4 vCPUs (AMD EPYC).", "Our DFT code, r²SCAN single point with band energies, 2 runs (8 atoms, 49 k-points): 9 s (bands at 9 k-points) and 11 s (bands at 41 k-points) on 4 vCPUs (AMD EPYC).", "Our DFT code, HSE06 single point with band energies (8 atoms, 49 k-points, bands at 1 k-point): 26 s on 16 vCPUs (AMD EPYC).", "Our DFT code, r²SCAN single point with band energies (8 atoms, 100 k-points, bands at 4 k-points): 16 s on 4 vCPUs (Intel Xeon).", "Our DFT code, r²SCAN DFPT Γ-point phonons, permittivity and Born charges with their ground state (8 atoms, 49 k-points, further k-points of its own for the field's response): 14 s on 16 vCPUs (AMD EPYC).", "pydefect, finite-size charge corrections, 27 runs: 1 to 4 s each on 4 vCPUs, summing to 73 s.", "Its runs, timed or not, include those on the perfect crystal, and any on an element, but not those behind its hull of competing phases."]}}